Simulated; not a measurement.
{"formula": "Ca8Pt2In", "space_group": "C2/m", "property": "relaxed structure and formation energy", "method": {"name": "r²SCAN", "program": "our DFT code", "known_error": "On alloys and other crystals with few anions or none in our tests, it missed measured formation enthalpies by 0.05 eV per atom and volumes by 1.5% on average. Its competing phases and elements may have used any of our builds. Put on one zero, their energies agreed within 0.13 meV per atom in nine of ten, but about one magnetic run in fifty ended in another state."}, "notes": ["A learned potential took the relaxation's first steps, and DFT finished it. No distortion of lower symmetry was looked for, except any that an order of spins or orbitals brings, so the crystal may be unstable against one.", "The values with spin–orbit coupling rest on a further run, with no atom moved. All the others leave it out. In our tests on six compounds, our DFT code and VASP differed by 0.01 eV per atom on average in the coupling's effect on the formation energy.", "The hull is built from a list of measured and predicted phases of these elements, in the same method. Most of those were relaxed by a learned potential and then loosely by DFT, which in a few left the potential's cell as it was.", "In our tests the cohesive energies of 22 transition metals missed by 0.4 eV per atom on average, and a compound carries its elements' errors in proportion.", "The states at the Fermi level are averaged over about 0.1 eV.", "A label such as Ca1 counts that element's sites, in the structure's order.", "The formation energy is relative to fcc Ca, fcc Pt and tetragonal In.", "Our list of phases has no other structure of this formula, so none was compared."], "structure": {"cell": {"a": 9.149, "b": 13.43, "c": 5.679, "beta": 103.34}, "sites": [["Ca", "4g", 0, 0.2461, 0], ["Ca", "4i", 0.3779, 0, 0.2014], ["Ca", "8j", 0.1932, 0.1335, 0.5784], ["Pt", "4h", 0, 0.3164, 0.5], ["In", "2a", 0, 0, 0]], "relaxed_in": "r²SCAN", "before_relaxation": {"source": "a calculated one from the Alexandria database", "space_group": "C2/m", "cell": {"a": 9.153, "b": 13.462, "c": 5.723, "beta": 103.59}, "sites": [["Ca", "4g", 0, 0.2461, 0], ["Ca", "4i", 0.3794, 0, 0.2012], ["Ca", "8j", 0.1944, 0.133, 0.5797], ["Pt", "4h", 0, 0.3162, 0.5], ["In", "2a", 0, 0, 0]]}}, "values": {"formation_energy_eV_per_atom": -0.554, "energy_above_hull_meV_per_atom": 57, "cohesive_energy_eV_per_atom": 3.32, "band_gap_eV": 0.0, "states_at_fermi_level_per_eV_per_atom": 0.61, "unenhanced_sommerfeld_coefficient_mJ_per_K2_per_mol_of_atoms": 1.44, "density_g_per_cm3": 4.04, "volume_Å3_per_atom": 30.86, "magnetic_order": "none", "formation_energy_with_spin_orbit_eV_per_atom": -0.54, "band_gap_with_spin_orbit_eV": 0.0, "states_at_fermi_level_with_spin_orbit_per_eV_per_atom": 0.62, "dimensions_of_bonding": 3, "is_polar": false, "nearest_neighbours_Å": {"Ca–Pt": 2.99, "Ca–In": 3.31}, "neighbours": {"Ca1": "2 Pt at 2.99 Å (143° apart), 1 In at 3.31 Å and 8 Ca (4 at 3.62, 2 at 3.68 and 2 at 3.84 Å)", "Ca2": "2 Pt at 3.05 Å (108° apart), 1 In at 3.38 Å and 6 Ca at 3.51 to 3.84 Å", "Ca3": "2 Pt at 3.00 and 3.02 Å (109° apart), 7 Ca at 3.44 to 3.68 Å and 2 In at 3.74 and 3.80 Å", "Pt": "8 Ca at 2.99 to 3.05 Å [square antiprism]", "In": "12 Ca at 3.31 to 3.80 Å [cuboctahedron]"}, "lowest_mixture_of_other_formulas": [{"formula": "Ca5Pt2", "space_group": "C2/c", "share_of_atoms": 0.594, "formation_energy_eV_per_atom": -0.738, "structure_is_from": "the Materials Project"}, {"formula": "Ca8In3", "space_group": "P-1", "share_of_atoms": 0.333, "formation_energy_eV_per_atom": -0.423, "structure_is_from": "the Materials Project"}, {"formula": "Ca5Pt", "space_group": "Pnma", "share_of_atoms": 0.073, "formation_energy_eV_per_atom": -0.432, "structure_is_by_analogy": true}], "energy_above_that_mixture_meV_per_atom": 57}, "notes_on_the_results": {"notes": ["No moments survive from a start with parallel spins."]}, "run_times": {"relaxation_and_ground_state": ["The learned potential PET-MAD, first guess at the structure, which DFT may not use (11 atoms): 12 s on 4 vCPUs (AMD EPYC).", "Our DFT code, r²SCAN single point, 2 runs (11 atoms): 15 s (96 k-points, light settings) and 19 s (30 k-points, spin-polarised) on 4 vCPUs (AMD EPYC).", "Our DFT code, r²SCAN single point, 2 runs (11 atoms): 11 s (96 k-points, spin-polarised, light settings) and 13 s (288 k-points) on 16 vCPUs (AMD EPYC).", "Our DFT code, r²SCAN relaxation (11 atoms, 128 k-points, 4 steps): 14 s on 16 vCPUs (AMD EPYC).", "Our DFT code, r²SCAN single point with band energies (11 atoms, 144 k-points, bands at 219 k-points): 17 s on 16 vCPUs (AMD EPYC).", "Our DFT code, r²SCAN single point with density of states (11 atoms, 75 k-points, 600-point k-mesh for the density of states): 10 s on 16 vCPUs (AMD EPYC).", "Our DFT code, r²SCAN+SOC single point with density of states (11 atoms, 75 k-points, 600-point k-mesh for the density of states): 53 s on 16 vCPUs (AMD EPYC).", "Together these used 35 vCPU-minutes."]}}